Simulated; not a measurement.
{"formula": "HgSe2·2NH3", "space_group": "P-1", "property": "Bader charges", "method": {"name": "r²SCAN+rVV10, with Bader's analysis of the density", "program": "our DFT code", "known_error": "In our tests on over 100 crystals, our DFT code's and VASP's mean charges of an element differed by 0.01 e in the median, and by about 0.3 e at most, in perchlorates, where our DFT code's match a calculation with all the electrons."}, "notes": ["A Bader charge is not an oxidation state: in a salt it's usually smaller, and in an alloy it also counts how the atoms share the space.", "Our own script averages the atoms' charges, and gives any maximum of the density on a bond between two like atoms of a non-metal or metalloid to those atoms.", "The values leave out spin–orbit coupling.", "The remaining notes are on the crystal's structure and ground state.", "The gap in r²SCAN+rVV10 is typically 20 to 30% too narrow, by our tests."], "values": {"mean_charges_e": {"Hg": 0.5, "N": -1.13, "H": 0.38, "Se": -0.27}, "mean_basin_volumes_Å3": {"Hg": 25.1, "N": 17.1, "H": 4.1, "Se": 30.5}}, "structure": {"cell": {"a": 4.125, "b": 5.82, "c": 6.386, "alpha": 90.73, "beta": 93.84, "gamma": 108.79}, "sites": [["Hg", "1a", 0, 0, 0], ["N", "2i", 0.1298, 0.7913, 0.6182], ["H", "2i", -0.0032, 0.2171, 0.5257], ["H", "2i", 0.0612, 0.6194, 0.6711], ["H", "2i", 0.3842, 0.8348, 0.5964], ["Se", "2i", 0.4913, 0.3398, 0.8802]], "relaxed_in": "r²SCAN+rVV10", "starting_structure": "a calculated one from the Alexandria database"}, "ground_state": {"method": "r²SCAN+rVV10", "program": "our DFT code", "energy_above_hull_meV_per_atom": 55, "magnetic_order": "none"}, "run_times": {"this_property": ["Our DFT code, r²SCAN+rVV10 single point with Bader charges (11 atoms, 288 k-points): 7 s on 16 vCPUs (Intel Xeon)."]}}